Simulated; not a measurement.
{"formula": "Ag2InAl", "space_group": "P4/mmm", "property": "electric field gradients and quadrupole couplings", "method": {"name": "r²SCAN", "program": "dft", "known_error": "In our tests on 74 crystals, 83 quadrupole couplings of various elements lay typically 10% from the measured ones, and within 25% four times in five, though small ones can be far off."}, "notes": ["The gradients are for atoms at rest. Vzz is the tensor's principal value of largest size. A coupling is the size of eQVzz/h, for the isotope's tabulated quadrupole moment Q (Stone, IAEA, INDC(NDS)-0833, 2021).", "Spin–orbit coupling is left out, which can move the gradients at and beside In. In our tests it moved some heavy elements' by next to nothing, and Bi's in Bi₂Se₃ by over half."], "caution": "Some of these results are doubtful; see the notes after them.", "values": {"sites": {"Ag": {"Vzz_1e21_V_per_m2": 1.76, "asymmetry": 0.0}, "In": {"Vzz_1e21_V_per_m2": 5.13, "asymmetry": 0.0, "isotope": "115In", "quadrupole_coupling_size_MHz": 95.7, "highest_NQR_line_MHz": 15.9}, "Al": {"Vzz_1e21_V_per_m2": -0.57, "asymmetry": 0.0, "Vzz_axis": "along c", "isotope": "27Al", "quadrupole_coupling_size_MHz": 2.02, "highest_NQR_line_MHz": 0.605}}}, "structure": {"cell": {"a": 2.972, "c": 8.413}, "sites": [["Ag", "2g", 0, 0, 0.2829], ["In", "1c", 0.5, 0.5, 0], ["Al", "1d", 0.5, 0.5, 0.5]], "relaxed_in": "r²SCAN", "starting_structure": "a calculated one from the Alexandria database"}, "ground_state": {"method": "r²SCAN", "program": "dft", "energy_above_hull_meV_per_atom": 74, "magnetic_order": "none"}, "notes_on_the_results": {"notes": ["By Löwdin's projections, Al's p orbital along the axis of Vzz holds 0.95 electrons, and the two across it 0.80 each on average. These counts move charge from anions to cations, so they compare only between sites with like neighbours, and to about 0.03 electron. In our tests an imbalance of under 0.2 electron followed the gradient poorly.", "At Ag and In, a coarser mesh of k-points may change the gradient by up to a quarter, or by 0.04 × 10²¹ V/m² where it is small."]}, "run_times": {"this_property": ["r²SCAN single point with electric field gradients (4 atoms, 12,996 k-points): 15 s on 16 vCPUs (Intel Xeon).", "r²SCAN single point with electric field gradients (4 atoms, 5,292 k-points): 11 s on 4 vCPUs (AMD EPYC).", "r²SCAN single point (4 atoms, 2,890 k-points): 9 s on 4 vCPUs (AMD EPYC).", "Together these used 5.3 vCPU-minutes."]}}